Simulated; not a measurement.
{"formula": "K2Sb2(SO4)F6", "space_group": "P2_1/c", "property": "Bader charges", "method": {"name": "r²SCAN, with Bader's analysis of the density", "program": "our DFT code", "known_error": "In our tests on over 100 crystals, our DFT code's and VASP's mean charges of an element differed by 0.01 e in the median, and by about 0.3 e at most, in perchlorates, where our DFT code's match a calculation with all the electrons."}, "notes": ["A Bader charge is not an oxidation state: in a salt it's usually smaller, and in an alloy it also counts how the atoms share the space.", "Our own script averages the atoms' charges, and gives any maximum of the density on a bond between two like atoms of a non-metal or metalloid to those atoms.", "The values leave out spin–orbit coupling.", "The remaining notes are on the crystal's structure and ground state.", "The gap in r²SCAN is typically 20 to 30% too narrow, by our tests."], "structure": {"cell": {"a": 9.146, "b": 5.725, "c": 19.16, "beta": 103.51}, "sites": [["K", "4e", 0.0212, 0.2457, 0.4273], ["K", "4e", 0.3582, 0.2409, 0.1738], ["Sb", "4e", 0.1756, 0.7524, 0.7787], ["Sb", "4e", 0.3142, 0.7208, 0.5006], ["S", "4e", 0.3666, 0.2266, 0.3779], ["O", "4e", 0.2322, 0.1271, 0.8502], ["O", "4e", 0.3531, 0.1216, 0.4468], ["O", "4e", 0.38, 0.0441, 0.3249], ["O", "4e", 0.4956, 0.6243, 0.6079], ["F", "4e", 0.0703, 0.5232, 0.2051], ["F", "4e", 0.1024, 0.716, 0.9468], ["F", "4e", 0.1367, 0.5339, 0.6968], ["F", "4e", 0.2098, 0.0194, 0.045], ["F", "4e", 0.2644, 0.555, 0.0671], ["F", "4e", 0.355, 0.6451, 0.249]], "relaxed_in": "r²SCAN", "starting_structure": "a measured one from the Crystallography Open Database"}, "values": {"mean_charges_e": {"K": 0.92, "Sb": 2.19, "S": 4.05, "O": -1.42, "F": -0.76}, "mean_basin_volumes_Å3": {"K": 19.7, "Sb": 18.7, "S": 3.5, "O": 16.1, "F": 16.2}}, "ground_state": {"method": "r²SCAN", "program": "our DFT code", "energy_above_hull_meV_per_atom": 0, "magnetic_order": "none"}, "run_times": {"this_property": ["Our DFT code, r²SCAN single point with Bader charges (60 atoms, 40 k-points): 39 s on 16 vCPUs (AMD EPYC)."]}}